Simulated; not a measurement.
{"formula": "Zn2NBr", "space_group": "Pna2_1", "property": "piezoelectric response", "method": {"name": "r²SCAN, from the Berry phases and stresses of strained cells, the Born charges and the vibrations at Γ, at 0 K", "program": "dft", "known_error": "In our tests of r²SCAN on three crystals like wurtzite, d₃₃ was 2 to 20% from the measured one, and a soft crystal's coefficients, or those whose electrons' and atoms' parts largely cancel, can be much further off."}, "notes": ["The coefficients are the independent ones of one domain, in Voigt's notation, with x along a and y in the plane of a and b. e is for a held strain, and d for a free crystal. Both change sign in the inverted crystal.", "The remaining notes are on the crystal's structure and ground state.", "The gap in r²SCAN is typically 20 to 30% too narrow, by our tests."], "caution": "Some of these results are doubtful; see the notes after them.", "values": {"largest_longitudinal_e_C_per_m2": null, "largest_longitudinal_d_pC_per_N": null, "largest_shear_d_pC_per_N": null, "size_of_hydrostatic_d_pC_per_N": null, "largest_longitudinal_g_mV_m_per_N": null, "largest_thickness_coupling_k2_percent": null, "largest_shear_thickness_coupling_k2_percent": null, "largest_clamped_film_e31f_C_per_m2": null, "largest_harvesting_figure_GPa": null, "e_C_per_m2": null, "d_pC_per_N": null}, "structure": {"cell": {"a": 6.207, "b": 7.639, "c": 6.087}, "sites": [["Zn", "4a", 0.0076, 0.0118, 0], ["Zn", "4a", 0.1252, 0.6789, 0.2236], ["N", "4a", 0.0726, 0.1275, 0.7384], ["Br", "4a", 0.0845, 0.6156, 0.7423]], "relaxed_in": "r²SCAN", "starting_structure": "a calculated one from the Materials Project"}, "ground_state": {"method": "r²SCAN", "program": "dft", "energy_above_hull_meV_per_atom": 0, "magnetic_order": "none"}, "notes_on_the_results": {"notes": ["The numbers that follow are only as calculated, and are too unsure to count as results. A small error in the forces would change the coefficients e by more than a quarter, mostly through the vibration at 14 cm⁻¹. That vibration's kinetic energy is 99% Zn.", "Piezoelectric stress coefficients, with x along a and y in the plane of a and b: e₁₅ = −0.11, e₂₄ = −0.03, e₃₁ = 0.27, e₃₂ = 0.46 and e₃₃ = 1.43 C/m². Strain coefficients, for a free crystal, as calculated but too unsure to count: d₁₅ = −6.7, d₂₄ = −1.6, d₃₁ = −2.6, d₃₂ = 3.3 and d₃₃ = 18.2 pC/N.", "Elastic constants, with the atoms free and no field: C₁₁ = 111, C₁₂ = 42.1, C₁₃ = 23.1, C₂₂ = 60.0, C₂₃ = 20.5, C₃₃ = 77.8, C₄₄ = 21.3, C₅₅ = 15.9 and C₆₆ = 36.1 GPa.", "The longitudinal e is largest in size along c, at +1.43 C/m². Of that, +0.16 comes from the electrons with the atoms held, and +1.27 from the atoms' shifts, to which the vibration at 14 cm⁻¹ (99% Zn, by kinetic energy) gives +1.23.", "The coupling k² of a plate's longitudinal thickness vibration is too unsure to count as a result, since a strain or a vibration is so soft that a small error in its stiffness would change it by more than a quarter. A shear thickness vibration's k² is too unsure to count as a result, since a small error in the forces would change it by more than a quarter.", "A clamped film's transverse coefficient e₃₁,f is too unsure to count as a result, since a small error in the forces would change it by more than a quarter.", "The strain coefficients d are too unsure to count one by one, since together they would change by more than a quarter with C₁₁, C₂₂, … C₆₆ each 1 GPa stiffer and the vibrations stiffer by their likely error. Most of that change comes from the vibrations, the lowest of which is at 12 cm⁻¹. So stiffened, the largest longitudinal d would be 9.0 pC/N, a plate's largest voltage coefficient g would be 29.9 mV m/N and the largest shear coefficient would be 9.8 pC/N. The hydrostatic coefficient is too unsure to count as a result, since a small error in the forces would change it by more than a quarter. The least principal strain coefficient for a field along the polar axis is too unsure to count as a result, since a small error in the forces would change it by more than a quarter.", "Those oversensitive figures came out as follows: the longitudinal k² 7.0%, the shear k² 3.2%, e₃₁,f 0.49 C/m², e₃₁,f²/ε 1.7 GPa, the largest longitudinal d 18.2 pC/N, a plate's largest g 48.7 mV m/N, the largest shear coefficient 17.4 pC/N, the hydrostatic coefficient 19.0 pC/N and the least principal strain coefficient −2.6 pC/N.", "The lowest vibration at Γ, at 12 cm⁻¹, is too near zero to tell whether the crystal would distort."]}, "run_times": {"this_property": ["r²SCAN DFPT Γ-point phonons, permittivity and Born charges with their ground state (16 atoms, 54 k-points, further k-points of its own for the field's response): 52 s on 16 vCPUs (AMD EPYC).", "r²SCAN DFPT Γ-point phonons with their ground state (16 atoms, 200 k-points): 1.7 min on 16 vCPUs (AMD EPYC).", "r²SCAN single point with Berry-phase polarisation, 7 runs (16 atoms, 4×4×4 k-mesh): 23 to 28 s each on 4 vCPUs (AMD EPYC), summing to 3.0 min.", "Together these used 53 vCPU-minutes."]}}